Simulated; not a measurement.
{"formula": "Mg2FeRuAs2", "space_group": "C2/m", "property": "electric field gradients and quadrupole couplings", "method": {"name": "r²SCAN", "program": "dft", "known_error": "In our tests on 74 crystals, none a known magnet or with a U, 83 quadrupole couplings lay typically 10% from the measured ones, but small ones can be far off, and in four salts with nearly degenerate d orbitals Fe's Mössbauer splittings were mostly 1.6 to 3 times too large."}, "notes": ["The gradients are for atoms at rest. Vzz is the tensor's principal value of largest size. A coupling is the size of eQVzz/h, for the isotope's tabulated quadrupole moment Q (Stone, IAEA, INDC(NDS)-0833, 2021). A site's number counts its element's sites in the structure's order.", "The gradients are those of the magnetic state, whose order, uneven filling of the orbitals or slight distortion can give a site a gradient or an asymmetry that the structure's symmetry forbids. Where it makes a site's atoms differ, the largest is given. An NQR line leaves out the hyperfine field of that order, which would split it.", "The remaining notes are on the crystal's structure and ground state.", "r²SCAN puts the magnetic metals Cr, Fe and Co too low in energy beside many of their compounds, so one that has been made can seem unstable, most of all where that element is among its competing phases.", "r²SCAN can give a metal moments that are too large, or that the real one lacks, and can choose the wrong order."], "caution": "Some of these results are doubtful; see the notes after them.", "structure": {"cell": {"a": 13.655, "b": 5.805, "c": 5.489, "beta": 113.52}, "sites": [["Mg", "4i", 0.1546, 0, 0.4169], ["Mg", "4i", 0.3323, 0, 0.0896], ["Fe", "4g", 0, 0.2786, 0], ["Ru", "4h", 0, 0.2597, 0.5], ["As", "4i", 0.1155, 0, 0.879], ["As", "4i", 0.3674, 0, 0.6178]], "relaxed_in": "r²SCAN", "starting_structure": "a calculated one from the Alexandria database"}, "values": {"sites": {"Mg1": {"Vzz_1e21_V_per_m2": -1.33, "asymmetry": 0.3, "isotope": "25Mg", "quadrupole_coupling_size_MHz": 6.42, "highest_NQR_line_MHz": 1.89}, "Mg2": {"Vzz_1e21_V_per_m2": -1.71, "asymmetry": 0.57, "isotope": "25Mg", "quadrupole_coupling_size_MHz": 8.25, "highest_NQR_line_MHz": 2.34}, "Fe": {"Vzz_1e21_V_per_m2": -1.92, "asymmetry": 0.43}, "Ru": {"Vzz_1e21_V_per_m2": -3.37, "asymmetry": 0.69, "isotope": "101Ru", "quadrupole_coupling_size_MHz": 37.4, "highest_NQR_line_MHz": 10.4}, "As1": {"Vzz_1e21_V_per_m2": -6.86, "asymmetry": 0.84, "Vzz_axis": "along a", "isotope": "75As", "quadrupole_coupling_size_MHz": 51.6, "highest_NQR_line_MHz": 28.7}, "As2": {"Vzz_1e21_V_per_m2": -7.79, "asymmetry": 0.86, "Vzz_axis": "towards a neighbouring Mg", "isotope": "75As", "quadrupole_coupling_size_MHz": 58.5, "highest_NQR_line_MHz": 32.7}}}, "ground_state": {"method": "r²SCAN", "program": "dft", "energy_above_hull_meV_per_atom": 147, "magnetic_order": "antiferromagnetic"}, "notes_on_the_results": {"notes": ["By Löwdin's projections, As1's p orbital along the axis of Vzz holds 1.53 electrons, and the two across it 1.40 each on average; As2's p orbital along the axis of Vzz holds 1.52 electrons, and the two across it 1.42 each on average. These counts move charge from anions to cations, so they compare only between sites with like neighbours, and to about 0.03 electron. In our tests an imbalance of under 0.2 electron followed the gradient poorly.", "At Mg1, Mg2, Fe and Ru, a coarser mesh of k-points may change the gradient by up to a quarter, or by 0.04 × 10²¹ V/m² where it is small.", "Where the asymmetry is near 1, Vzz's sign and axis say little.", "The remaining notes are on the crystal's structure and ground state.", "The crystal's relaxation began in space group Ibam with 12 atoms in the primitive cell, and didn't keep that symmetry.", "Against the structure on which the magnetic orders were first compared, the lowest one's relaxation shifts atoms by up to 0.17 Å."]}, "run_times": {"this_property": ["r²SCAN single point with electric field gradients, 2 runs (24 atoms, spin-polarised): 2.7 min (252 k-points) and 47 min (540 k-points) on 16 vCPUs.", "r²SCAN single point (24 atoms, 252 k-points, spin-polarised): 7.1 min on 16 vCPUs (Intel Xeon).", "Together these used 15 vCPU-hours."]}}